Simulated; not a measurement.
{"formula": "SrAlCmO4", "space_group": "I4mm", "property": "electric field gradients and quadrupole couplings", "method": {"name": "r²SCAN", "program": "dft", "known_error": "In our tests on 74 crystals, none a known magnet or with a U, 83 quadrupole couplings lay typically 10% from the measured ones, but small ones can be far off, and in four salts with nearly degenerate d orbitals Fe's Mössbauer splittings were mostly 1.6 to 3 times too large."}, "notes": ["The gradients are for atoms at rest. Vzz is the tensor's principal value of largest size. A coupling is the size of eQVzz/h, for the isotope's tabulated quadrupole moment Q (Stone, IAEA, INDC(NDS)-0833, 2021). A site's number counts its element's sites in the structure's order.", "Spin–orbit coupling is left out, which can move the gradients at and beside Cm. In our tests it moved some heavy elements' by next to nothing, and Bi's in Bi₂Se₃ by over half.", "The gradients are those of the magnetic state, whose order, uneven filling of the orbitals or slight distortion can give a site a gradient or an asymmetry that the structure's symmetry forbids. Where it makes a site's atoms differ, the largest is given. An NQR line leaves out the hyperfine field of that order, which would split it.", "The remaining notes are on the crystal's structure and ground state.", "Nearly all the compounds of Cm from which the hull is built are copies of like elements' compounds, so a missing competing phase is likelier than usual.", "The gap in r²SCAN is typically 20 to 30% too narrow, by our tests.", "With spin–orbit coupling a gap in r²SCAN is usually too narrow, so it needn't be nearer the real one than the gap without.", "r²SCAN can choose the wrong magnetic order, or give one to a crystal that really has none."], "structure": {"cell": {"a": 3.731, "c": 12.317}, "sites": [["Sr", "2a", 0, 0, 0], ["Al", "2a", 0, 0, 0.3595], ["Cm", "2a", 0, 0, 0.7156], ["O", "2a", 0, 0, 0.1955], ["O", "2a", 0, 0, 0.5213], ["O", "4b", 0, 0.5, 0.3496]], "relaxed_in": "r²SCAN", "starting_structure": "a guess, made by putting other elements into another crystal's structure, with its cell estimated from like compounds, by learned potentials and a fit to DFT's volumes"}, "values": {"sites": {"Sr": {"Vzz_1e21_V_per_m2": -3.65, "asymmetry": 0.0, "isotope": "87Sr", "quadrupole_coupling_size_MHz": 26.9, "highest_NQR_line_MHz": 4.49}, "Al": {"Vzz_1e21_V_per_m2": 1.44, "asymmetry": 0.0, "Vzz_axis": "along c (towards a neighbouring O)", "isotope": "27Al", "quadrupole_coupling_size_MHz": 5.11, "highest_NQR_line_MHz": 1.53}, "Cm": {"Vzz_1e21_V_per_m2": null}, "O1": {"Vzz_1e21_V_per_m2": -2.23, "asymmetry": 0.0, "isotope": "17O", "quadrupole_coupling_size_MHz": 1.38, "highest_NQR_line_MHz": 0.415}, "O2": {"Vzz_1e21_V_per_m2": 2.5, "asymmetry": 0.0, "isotope": "17O", "quadrupole_coupling_size_MHz": 1.55, "highest_NQR_line_MHz": 0.465}, "O3": {"Vzz_1e21_V_per_m2": 2.43, "asymmetry": 0.21, "isotope": "17O", "quadrupole_coupling_size_MHz": 1.5, "highest_NQR_line_MHz": 0.447}}}, "ground_state": {"method": "r²SCAN", "program": "dft", "energy_above_hull_meV_per_atom": 3, "magnetic_order": "antiferromagnetic"}, "notes_on_the_results": {"notes": ["In 10²¹ V/m², Vzz comes out as −28.5 (asymmetry 0.00) at Cm. That isn't given as a value, since the f shell may be partly filled, and this calculation can't be relied on for which of its orbitals are filled.", "By Löwdin's projections, Al's p orbital along the axis of Vzz holds 0.45 electrons, and the two across it 0.45 each on average. These counts move charge from anions to cations, so they compare only between sites with like neighbours, and to about 0.03 electron. In our tests an imbalance of under 0.2 electron followed the gradient poorly."]}, "run_times": {"this_property": ["r²SCAN single point with electric field gradients (14 atoms, 200 k-points, spin-polarised): 45 s on 4 vCPUs (Intel Xeon).", "r²SCAN single point (14 atoms, 200 k-points, spin-polarised): 64 s on 4 vCPUs (Intel Xeon).", "Together these used 7.3 vCPU-minutes."]}}